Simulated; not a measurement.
{"formula": "MgHfCoRh", "space_group": "F-43m", "property": "magnetic ground state among collinear orders", "method": {"name": "r²SCAN", "program": "dft", "known_error": "On metals of V to Ni other than oxides and halides in our tests, it told rightly whether a magnet has a net moment or is an antiferromagnet in 82 of 96, made strong magnets' net moments 14% too large on average, and gave moments to 13 of 22 that have no magnetic order. Its competing phases and elements may have used any of our builds. Put on one zero, their energies agreed within 0.13 meV per atom in nine of ten, but about one magnetic run in fifty ended in another state."}, "notes": ["The moments are spins alone, and a site's is that within a sphere whose radius is about 0.4 of its atom's shortest bond.", "The values with spin–orbit coupling rest on a further run, with no atom moved and the spins started along c. All the others leave it out.", "r²SCAN puts the magnetic metals Cr, Fe and Co too low in energy beside many of their compounds, so one that has been made can seem unstable, most of all where that element is among its competing phases.", "Plain r²SCAN's moments in the antiferromagnetic metals that we tested were about right where the measured ones are large, but 1 to 2 μB too high where those are about 2 μB or less. Plain r²SCAN also gives moments, small or large, to many metals that have no magnetic order."], "caution": "Some of these results are doubtful; see the notes after them.", "values": {"magnetic_order": "antiferromagnetic", "kind_of_order_is_decided_in_this_method": true, "net_moment_μB_per_formula_unit": 0.0, "site_moments_μB": {"Co": [1.12, -1.12], "Rh": [0.13, -0.13]}, "with_spin_orbit": {"sizes_of_spin_moments_μB": {"Co": 1.15}}, "without_it_on_the_same_k_points": {"sizes_of_spin_moments_μB": {"Co": 1.15}}, "list_of_orders": [{"order": "spins opposed in 2/3 of the Co–Co pairs at 4.42 Å and 1/3 at 6.25 Å", "energy_meV_per_magnetic_atom": -42}, {"order": "the ground state's order (spins opposed in 2/3 of the Co–Co pairs at 4.42 Å and none at 6.25 Å)", "energy_meV_per_magnetic_atom": -42}, {"order": "parallel spins on Co (0.9 μB on Co)", "energy_meV_per_magnetic_atom": 0}, {"order": "spins opposed in half of the Co–Co pairs at 4.42 Å and all at 6.25 Å", "energy_meV_per_magnetic_atom": 3.7}]}, "structure": {"cell": {"a": 6.256}, "sites": [["Mg", "4a", 0, 0, 0], ["Hf", "4b", 0.5, 0.5, 0.5], ["Co", "4c", 0.25, 0.25, 0.25], ["Rh", "4d", 0.75, 0.75, 0.75]], "relaxed_in": "r²SCAN", "starting_structure": "a calculated one from the Alexandria database"}, "ground_state": {"method": "r²SCAN", "program": "dft", "energy_above_hull_meV_per_atom": 71}, "notes_on_the_results": {"notes": ["By their coarse meshes of k-points, the list's energies can be several meV off.", "Spins are opposed in 2/3 of the Co–Co pairs at 4.42 Å and in none at 6.26 Å. The spins form alternating (100) layers, 3.1 Å apart.", "This is the lowest state found from five collinear starts. The list's distances and energies, per Co, are from rougher runs with fewer k-points, on the structure relaxed from parallel spins. With the two compared states relaxed and with the full k-points, this state lies 46 meV per Co below the state whose large Co spins are parallel. The order that is lowest in the list ends 0.3 meV per Co above this one. The list leaves out the state without moments, which lies at +24.", "By our own fit to the orders' energies, the Co–Co pairs at 4.42 Å favour opposed spins, yet this order has 1/3 of them parallel. So a non-collinear order, which this search leaves out, may be lower.", "In its magnetic order, a distortion strains the crystal by up to 0.5%, which is averaged out in the structure that is given."]}}